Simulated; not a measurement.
{"formula": "CsCuScTe3", "space_group": "P2_1/m", "property": "plasma frequency and Fermi velocity", "method": {"name": "r²SCAN+rVV10", "program": "The DFT code and BoltzTraP2 26.3.1", "known_error": "In our tests on 28 metals, its plasma frequencies missed the measured ones by 13% in the median and were mostly too high, most of all in the magnets Fe and FeSn, at 1.7 and 2.6 times the measured."}, "notes": ["BoltzTraP2 interpolated the bands from 8272 irreducible k-points. The sums over the Fermi surface are at 300 K, without spin–orbit coupling. The plasma frequency is Drude's, unscreened. All electrons are taken to have one mean free path λ, which isn't calculated. Correlations that make electrons heavier are left out."], "caution": "Some of these results are doubtful; see the notes after them.", "structure": {"cell": {"a": 10.261, "b": 4.082, "c": 10.623, "beta": 116.99}, "sites": [["Cs", "2e", 0.2214, 0.25, 0.2473], ["Cu", "2e", 0.0774, 0.25, 0.5928], ["Sc", "2e", 0.6757, 0.25, 0.146], ["Te", "2e", 0.1245, 0.25, 0.8543], ["Te", "2e", 0.5212, 0.25, 0.8392], ["Te", "2e", 0.7936, 0.25, 0.455]], "relaxed_in": "r²SCAN+rVV10", "starting_structure": "a calculated one from the Alexandria database"}, "values": {"plasma_frequency_eV": 2.28, "rms_fermi_velocity_1e5_m_per_s": 4.43, "resistivity_times_mean_free_path_1e-16_ohm_m2": 45.1, "lowest_plasma_frequency_eV": 0.15, "highest_plasma_frequency_eV": 2.96, "resistivity_times_mean_free_path_along_best_axis_1e-16_ohm_m2": 26.8, "resistivity_times_mean_free_path_along_worst_axis_1e-16_ohm_m2": null}, "ground_state": {"method": "r²SCAN+rVV10", "program": "dft", "energy_above_hull_meV_per_atom": 17, "magnetic_order": "none"}, "notes_on_the_results": {"notes": ["The plasma frequency is 2.96 eV along b, 2.61 along [101] and 0.15 at 2° from [10−1], with a root mean square of 2.28. On their own k-mesh, these sums have 0.34 states per eV and atom at the Fermi level.", "The resistivity times λ is 26.8 × 10⁻¹⁶ Ω m² along b, 34.2 along [101] and 9400 at 2° from [10−1], with a harmonic mean of 45.1. A product of over 999 isn't given as a value, since it is only rough, and the k-mesh's noise can make it far too low.", "A plasma frequency under 0.2 eV may be mostly the k-mesh's noise."]}, "run_times": {"this_property": ["r²SCAN+rVV10 single point with band energies, 18 runs (12 atoms, 120 k-points): from 16 s (bands at 154 k-points) to 2.4 min (bands at 1,378 k-points) on 16 vCPUs, summing to 21 min.", "BoltzTraP2, band interpolation and Boltzmann transport, 5 runs (12 atoms, 6 bands): from 2 s (59 irreducible k-points) to 38 s (2,988 irreducible k-points) on 4 vCPUs (Intel Xeon), summing to 50 s.", "BoltzTraP2, band interpolation and Boltzmann transport (12 atoms, 6 bands, 8,272 irreducible k-points): 3.2 min on 32 vCPUs (AMD EPYC).", "Together these used 7.3 vCPU-hours."]}}